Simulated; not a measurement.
{"material": "Au(111) on HfGeO₄(112) (scheelite structure)", "family": "metal films on oxides and halides", "design": {"metal": "Au(111)", "substrate": "HfGeO4(112)"}, "interface": "Au(111) on HfGeO₄(112) (scheelite structure)", "metal_structure": "fcc", "model": "A clean film on a clean face, at 0 K. It is strained to a common cell with at least six of its atoms to a layer, and never to a smaller one or a multiple of that, even where the two lattices match, so it usually meets the face at many different sites. The work of adhesion is the work to part them, or twice the metal's surface energy if that is less. The contact angle follows from it by the Young–Dupré equation.", "method": "r²SCAN+rVV10 with PAW at 450 eV, in the DFT code. The learned potential PET-MAD searched for the face's reconstruction and the film's placing, and DFT relaxed the lowest that it found, with the ceramic's lower half held and the film's outer layers rigid. There is no dipole correction. Each material's crystal and surface energy, and an insulator's band edges, were calculated once beforehand, and aren't among this design's timed runs.", "check_against_measurements": {"summary": "The work of adhesion was compared with published wetting, mostly read at second hand (Harding 1970, Ogino 1973, Li 1992, Gladkikh 2015, and others). Nearly all is of liquid drops, whose works were divided by 0.78, the median ratio of the liquids' measured tensions to the calculated surface energies. On 46 pairs, changes were 0.73 J/m² off, against 0.84 for predicting none, but changes of substrate alone were no better than predicting none, and Fe, Co and Ni on silica came out about 1 J/m² too low. So the least change is supported only for a change of metal. A single contact angle, fitted to all pairs, does better, at 0.60. Pairs that reacted in the laboratory were left out, though some are allowed here, such as Ti on MgO. The angle was not scored, and the height and the barrier are unchecked. Three pairs that were found later, on Y₂O₃ and BaTiO₃, were missed by 0.4 to 0.6 J/m², and leave those figures nearly as they are. Only 16 of the listed crystals were compared, so the rest are unchecked, as are films of Sb, Bi and compounds.", "properties": {"work of adhesion": {"bar": "missed, with an error in a change of 0.73 J/m² where at most 0.45 was allowed, and 73% of signs right where 80% were needed", "least_change_taken_as_resolved": "0.8 J/m²"}}, "failed": {"a work of adhesion's change between two substrates": "an error in a change of 0.68 J/m², against a bar of 0.45 and 0.60 for predicting no change"}}, "warnings": ["To fit the cell, the film is strained by over 7% in one direction, far more than a thick film would hold. The work to part is that strained film's, while the metal's surface energy, which sets the contact angle and caps the work of adhesion, is the unstrained one."], "work_of_adhesion_J_per_m2": 1.01, "work_to_part_J_per_m2": 1.01, "work_to_part_before_sides_relax_J_per_m2": 1.51, "work_to_part_by_PET_MAD_J_per_m2": 0.38, "given_back_as_sides_relax_J_per_m2": {"film": 0.09, "ceramic": 0.41}, "contact_angle_degrees": 100, "metal_surface_energy_J_per_m2": 1.22, "ceramic_surface_energy_mean_of_both_faces_J_per_m2": 1.83, "first_layer_above_highest_ceramic_atom_angstrom": 1.94, "first_layer_to_nearest_ceramic_atom": {"Au–O": {"least_angstrom": 2.19, "mean_angstrom": 2.71, "film_atoms": 12, "film_atoms_near_the_least": 4, "near_means_within_angstrom": 0.35}, "Au–Ge": {"least_angstrom": 2.49, "mean_angstrom": 3.54, "film_atoms": 12, "film_atoms_near_the_least": 2, "near_means_within_angstrom": 0.35}, "Au–Hf": {"least_angstrom": 3.17, "mean_angstrom": 3.72, "film_atoms": 12, "film_atoms_near_the_least": 4, "near_means_within_angstrom": 0.35}}, "in_the_top_angstrom_of_a_cell_of_the_bare_face": "5 O", "area_angstrom2": 85.8, "film_principal_strains": [0.079, -0.0897], "angle_as_laid_between_film_shortest_in_plane_bond_and_face_shortest_repeat_degrees": 12.3, "k_mesh": [3, 3, 1], "electron_barrier_with_HSE06_edges_eV": 3.4, "ceramic_HSE06_gap_on_its_mesh_eV": 6.27, "barrier_range_over_the_middle_atoms_eV": 0.78, "barrier_definition": "The bulk's HSE06 conduction edge, lined up on the electrostatic potential at the slab's middle atoms, less the slab's r²SCAN+rVV10 Fermi level. The range is the span of those atoms' line-ups. That span is between single sites of a thin, relaxed slab, and isn't the mean's error. In 173 test designs the innermost atoms alone moved the mean by at most about 0.25 eV.", "bulk_HSE06_and_r2SCAN_edges_seconds_on_16_CPUs": 67, "crystals": ["HfGeO₄ is indexed in I41/a, with a = 4.846 Å, c = 10.479 Å, as DFT relaxed it. It started from the Crystallography Open Database's entry 1001684, which PET-MAD relaxed first."], "structure_relaxed_by_PET_MAD": {"cell_angstrom": [[-6.853, 6.26, 0.0], [-6.853, -6.26, 0.0], [0.0, 0.0, 28.262]], "elements": ["O", "O", "O", "O", "O", "O", "O", "O", "Ge", "Ge", "Ge", "Ge", "Hf", "Hf", "Hf", "Hf", "O", "O", "O", "O", "O", "O", "O", "O", "O", "O", "O", "O", "O", "O", "O", "O", "Ge", "Ge", "Hf", "Hf", "Hf", "Hf", "Ge", "Ge", "O", "O", "O", "O", "O", "O", "O", "O", "O", "O", "O", "O", "O", "O", "O", "O", "Ge", "Ge", "Hf", "Hf", "Ge", "Ge", "Hf", "Hf", "O", "O", "O", "O", "O", "O", "O", "O", "Au", "Au", "Au", "Au", "Au", "Au", "Au", "Au", "Au", "Au", "Au", "Au", "Au", "Au", "Au", "Au", "Au", "Au", "Au", "Au", "Au", "Au", "Au", "Au", "Au", "Au", "Au", "Au", "Au", "Au", "Au", "Au", "Au", "Au", "Au", "Au", "Au", "Au", "Au", "Au", "Au", "Au", "Au", "Au", "Au", "Au", "Au", "Au"], "positions_angstrom": [[-4.477, 1.032, 5.5], [-11.33, 1.032, 5.5], [-1.642, 1.244, 5.956], [-8.495, 1.244, 5.956], [-6.986, -0.985, 5.787], [-6.986, 5.276, 5.787], [-10.04, -1.47, 6.148], [-3.188, -1.47, 6.148], [-8.503, -0.558, 6.524], [-1.65, -0.558, 6.524], [-7.024, -3.904, 6.681], [-7.024, 2.356, 6.681], [-11.973, -0.535, 6.543], [-5.12, -0.535, 6.543], [-3.523, 2.41, 6.601], [-10.375, 2.41, 6.601], [-5.503, 3.296, 6.473], [-5.503, -2.965, 6.473], [-8.393, -3.063, 7.36], [-8.393, 3.198, 7.36], [-6.332, 0.994, 7.523], [-6.332, -5.266, 7.523], [-3.671, 0.706, 7.761], [-10.524, 0.706, 7.761], [-8.248, -0.677, 8.318], [-1.395, -0.677, 8.318], [-12.298, -0.961, 8.663], [-5.445, -0.961, 8.663], [-3.692, 3.206, 8.645], [-3.692, -3.055, 8.645], [-6.65, 2.865, 9.286], [-6.65, -3.396, 9.286], [-5.14, 3.764, 9.482], [-5.14, -2.496, 9.482], [-8.566, -2.496, 9.482], [-8.566, 3.764, 9.482], [-6.853, -5.626, 9.482], [-6.853, 0.634, 9.482], [-3.426, 0.634, 9.482], [-10.279, 0.634, 9.482], [-1.913, 1.553, 9.654], [-8.766, 1.557, 9.661], [-4.914, 1.166, 10.296], [-11.767, 1.167, 10.293], [-9.935, -0.914, 10.278], [-3.09, -0.918, 10.271], [-7.155, -1.136, 10.625], [-7.156, 5.109, 10.648], [-4.798, 3.674, 11.19], [-4.805, -2.583, 11.194], [-8.942, -2.881, 11.532], [-8.968, 3.392, 11.542], [-7.055, -4.982, 11.676], [-7.075, 1.29, 11.713], [-3.164, 0.968, 12.326], [-10.06, 1.0, 12.322], [-8.467, -4.289, 12.564], [-8.52, 1.968, 12.547], [-10.203, -1.28, 12.333], [-3.379, -1.272, 12.323], [-6.839, -1.25, 12.383], [-6.8, 4.963, 12.399], [-5.088, 1.938, 12.315], [-5.124, -4.31, 12.32], [-12.161, -0.353, 12.761], [-5.317, -0.333, 12.731], [-8.359, -0.796, 13.158], [-1.485, -0.873, 13.196], [-6.551, 3.338, 13.078], [-6.643, -2.898, 13.037], [-3.878, 3.348, 13.463], [-3.984, -2.848, 13.518], [-7.346, -2.424, 15.643], [-10.215, -2.818, 15.621], [-4.002, 0.772, 15.596], [-6.846, 0.2, 15.613], [-9.785, -0.111, 15.662], [-12.536, -0.823, 15.67], [-6.117, 2.798, 15.615], [-8.734, 2.27, 15.015], [-5.267, -4.493, 15.572], [-8.163, -4.868, 15.03], [-1.662, -1.277, 15.592], [-4.528, -1.881, 15.528], [-5.813, -3.025, 18.023], [-8.725, -3.543, 17.921], [-2.447, 0.112, 17.958], [-5.24, -0.442, 17.928], [-8.114, -0.926, 17.99], [-10.944, -1.456, 18.021], [-4.751, 2.197, 18.036], [-7.683, 1.714, 17.933], [-10.524, 1.197, 18.012], [-6.558, -5.581, 17.938], [-6.971, 4.294, 17.985], [-2.92, -2.528, 17.817], [-4.256, -3.579, 20.394], [-7.112, -4.101, 20.394], [-0.83, -0.449, 20.394], [-3.685, -0.971, 20.394], [-6.541, -1.492, 20.394], [-9.396, -2.014, 20.394], [-3.114, 1.638, 20.394], [-5.97, 1.116, 20.394], [-8.825, 0.594, 20.394], [-11.68, 0.073, 20.394], [-5.398, 3.724, 20.394], [-8.254, 3.203, 20.394], [-7.683, -2.536, 22.762], [-10.538, -3.058, 22.762], [-4.256, 0.594, 22.762], [-7.112, 0.073, 22.762], [-9.967, -0.449, 22.762], [-12.822, -0.971, 22.762], [-6.541, 2.681, 22.762], [-9.396, 2.159, 22.762], [-5.398, -4.623, 22.762], [-8.254, -5.144, 22.762], [-1.972, -1.492, 22.762], [-4.827, -2.014, 22.762]]}, "structure_relaxed_by_DFT": {"cell_angstrom": [[-6.853, 6.26, 0.0], [-6.853, -6.26, 0.0], [0.0, 0.0, 28.262]], "elements": ["O", "O", "O", "O", "O", "O", "O", "O", "Ge", "Ge", "Ge", "Ge", "Hf", "Hf", "Hf", "Hf", "O", "O", "O", "O", "O", "O", "O", "O", "O", "O", "O", "O", "O", "O", "O", "O", "Ge", "Ge", "Hf", "Hf", "Hf", "Hf", "Ge", "Ge", "O", "O", "O", "O", "O", "O", "O", "O", "O", "O", "O", "O", "O", "O", "O", "O", "Ge", "Ge", "Hf", "Hf", "Ge", "Ge", "Hf", "Hf", "O", "O", "O", "O", "O", "O", "O", "O", "Au", "Au", "Au", "Au", "Au", "Au", "Au", "Au", "Au", "Au", "Au", "Au", "Au", "Au", "Au", "Au", "Au", "Au", "Au", "Au", "Au", "Au", "Au", "Au", "Au", "Au", "Au", "Au", "Au", "Au", "Au", "Au", "Au", "Au", "Au", "Au", "Au", "Au", "Au", "Au", "Au", "Au", "Au", "Au", "Au", "Au", "Au", "Au"], "positions_angstrom": [[-4.477, 1.032, 5.5], [-11.33, 1.032, 5.5], [-1.642, 1.244, 5.956], [-8.495, 1.244, 5.956], [-6.986, -0.985, 5.787], [-6.986, 5.276, 5.787], [-10.04, -1.47, 6.148], [-3.188, -1.47, 6.148], [-8.503, -0.558, 6.524], [-1.65, -0.558, 6.524], [-7.024, -3.904, 6.681], [-7.024, 2.356, 6.681], [-11.973, -0.535, 6.543], [-5.12, -0.535, 6.543], [-3.523, 2.41, 6.601], [-10.375, 2.41, 6.601], [-5.503, 3.296, 6.473], [-5.503, -2.965, 6.473], [-8.393, -3.063, 7.36], [-8.393, 3.198, 7.36], [-6.332, 0.994, 7.523], [-6.332, -5.266, 7.523], [-3.671, 0.706, 7.761], [-10.524, 0.706, 7.761], [-8.248, -0.677, 8.318], [-1.395, -0.677, 8.318], [-12.298, -0.961, 8.663], [-5.445, -0.961, 8.663], [-3.692, 3.206, 8.645], [-3.692, -3.055, 8.645], [-6.65, 2.865, 9.286], [-6.65, -3.396, 9.286], [-5.14, 3.764, 9.482], [-5.14, -2.496, 9.482], [-8.566, -2.496, 9.482], [-8.566, 3.764, 9.482], [-6.853, -5.626, 9.482], [-6.853, 0.634, 9.482], [-3.426, 0.634, 9.482], [-10.279, 0.634, 9.482], [-1.914, 1.551, 9.641], [-8.766, 1.554, 9.644], [-4.908, 1.177, 10.284], [-11.766, 1.17, 10.279], [-9.937, -0.917, 10.264], [-3.091, -0.917, 10.262], [-7.143, -1.137, 10.614], [-7.144, 5.105, 10.646], [-4.798, 3.678, 11.182], [-4.798, -2.582, 11.184], [-8.941, -2.882, 11.518], [-8.966, 3.386, 11.523], [-7.045, -4.964, 11.659], [-7.072, 1.307, 11.688], [-3.155, 0.965, 12.321], [-10.072, 1.001, 12.292], [-8.46, -4.283, 12.565], [-8.526, 1.958, 12.544], [-10.209, -1.268, 12.316], [-3.374, -1.268, 12.316], [-6.84, -1.239, 12.374], [-6.798, 4.947, 12.397], [-5.079, 1.934, 12.31], [-5.122, -4.299, 12.324], [-12.169, -0.36, 12.768], [-5.32, -0.322, 12.711], [-8.368, -0.771, 13.119], [-1.486, -0.902, 13.181], [-6.53, 3.329, 13.084], [-6.646, -2.876, 13.034], [-3.861, 3.345, 13.421], [-3.994, -2.834, 13.483], [-7.314, -2.315, 15.535], [-10.186, -2.785, 15.54], [-3.923, 0.83, 15.497], [-6.725, 0.29, 15.538], [-9.672, -0.132, 15.526], [-12.47, -0.729, 15.531], [-6.092, 2.9, 15.487], [-8.76, 2.316, 15.001], [-5.115, -4.413, 15.491], [-8.036, -4.83, 14.995], [-1.606, -1.228, 15.503], [-4.506, -1.793, 15.474], [-5.788, -3.002, 17.874], [-8.69, -3.538, 17.781], [-2.415, 0.118, 17.834], [-5.211, -0.416, 17.838], [-8.09, -0.908, 17.846], [-10.932, -1.443, 17.872], [-4.748, 2.219, 17.871], [-7.664, 1.74, 17.797], [-10.482, 1.192, 17.855], [-6.538, -5.552, 17.77], [-6.941, 4.323, 17.831], [-2.89, -2.523, 17.689], [-4.287, -3.601, 20.186], [-7.143, -4.123, 20.186], [-0.861, -0.471, 20.186], [-3.716, -0.993, 20.186], [-6.572, -1.514, 20.186], [-9.427, -2.036, 20.186], [-3.145, 1.616, 20.186], [-6.0, 1.094, 20.186], [-8.856, 0.572, 20.186], [-11.711, 0.051, 20.186], [-5.429, 3.703, 20.186], [-8.285, 3.181, 20.186], [-7.714, -2.558, 22.554], [-10.569, -3.079, 22.554], [-4.287, 0.572, 22.554], [-7.143, 0.051, 22.554], [-9.998, -0.471, 22.554], [-12.853, -0.993, 22.554], [-6.572, 2.659, 22.554], [-9.427, 2.138, 22.554], [-5.429, -4.644, 22.554], [-8.285, -5.166, 22.554], [-2.003, -1.514, 22.554], [-4.858, -2.036, 22.554]]}, "run_times": ["search of a film's placings with PET-MAD (120 atoms): 100 s on 16 vCPUs (AMD EPYC).", "r²SCAN+rVV10 relaxation of a slab, 5 runs (48 to 120 atoms): 87 to 458 s each on 16 vCPUs (AMD EPYC).", "r²SCAN+rVV10 levels of a slab (120 atoms): 160 s on 16 vCPUs (AMD EPYC)."]}